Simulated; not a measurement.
{"formula": "NaYP2S6", "space_group": "P-1", "property": "relaxed structure and formation energy", "method": {"name": "r²SCAN", "program": "dft", "known_error": "On compounds other than oxides and halides in our tests, it missed measured formation enthalpies by 0.06 eV per atom and volumes by 1.6% on average. Its competing phases and elements may have used any of our builds. Put on one zero, their energies agreed within 0.13 meV per atom in nine of ten, but about one magnetic run in fifty ended in another state."}, "notes": ["A learned potential took the relaxation's first steps, and DFT finished it. No distortion of lower symmetry was looked for, except any that an order of spins or orbitals brings, so the crystal may be unstable against one.", "The hull is built from a list of measured and predicted phases of these elements, in the same method. Most of those were relaxed by a learned potential and then loosely by DFT, which in a few left the potential's cell as it was.", "In our tests the cohesive energies of 22 transition metals missed by 0.4 eV per atom on average, and a compound carries its elements' errors in proportion.", "A label such as P1 counts that element's sites, in the structure's order.", "Our list of phases has no other structure of this formula, so none was compared.", "The gap in r²SCAN is typically 20 to 30% too narrow, by our tests."], "structure": {"cell": {"a": 6.937, "b": 7.16, "c": 9.172, "alpha": 87.09, "beta": 87.99, "gamma": 87.8}, "sites": [["Na", "2i", 0.0307, 0.1019, 0.2228], ["Y", "2i", 0.4781, 0.619, 0.248], ["P", "2i", 0.148, 0.5391, 0.5282], ["P", "2i", 0.4343, 0.8925, 0.9355], ["S", "2i", 0.1479, 0.5343, 0.7488], ["S", "2i", 0.1963, 0.7891, 0.4275], ["S", "2i", 0.2065, 0.8003, 0.0595], ["S", "2i", 0.3325, 0.3367, 0.4508], ["S", "2i", 0.3573, 0.317, 0.0617], ["S", "2i", 0.372, 0.0188, 0.7414]], "relaxed_in": "r²SCAN", "before_relaxation": {"source": "a calculated one from the Open Quantum Materials Database", "space_group": "P-1", "cell": {"a": 6.935, "b": 7.149, "c": 9.148, "alpha": 87.21, "beta": 87.48, "gamma": 87.84}, "sites": [["Na", "2i", 0.0312, 0.1003, 0.2314], ["Y", "2i", 0.4776, 0.6191, 0.2469], ["P", "2i", 0.1484, 0.5373, 0.5297], ["P", "2i", 0.4345, 0.8914, 0.9355], ["S", "2i", 0.145, 0.5299, 0.7518], ["S", "2i", 0.1997, 0.7904, 0.4316], ["S", "2i", 0.2043, 0.7984, 0.0605], ["S", "2i", 0.3342, 0.3347, 0.4496], ["S", "2i", 0.3547, 0.3186, 0.0606], ["S", "2i", 0.3759, 0.0158, 0.7394]]}}, "values": {"formation_energy_eV_per_atom": -1.089, "energy_above_hull_meV_per_atom": 0, "cohesive_energy_eV_per_atom": 4.06, "band_gap_eV": 2.92, "gap_is_direct": false, "least_direct_gap_eV": 2.98, "density_g_per_cm3": 2.68, "volume_Å3_per_atom": 22.72, "magnetic_order": "none", "dimensions_of_bonding": 3, "is_polar": false, "nearest_neighbours_Å": {"P–S": 2.01, "Y–S": 2.78, "Na–S": 2.86}, "neighbours": {"Na": "8 S (6 at 2.86 to 3.15 and 2 at 3.54 to 3.63 Å) [1 more S at 4.22 Å]", "Y": "8 S at 2.78 to 3.14 Å", "P1 and P2": "3 S at 2.01 to 2.04 Å and 1 P at 2.23 Å", "S1, S2 and S6": "1 P at 2.01 to 2.02 Å, 1 Y at 2.78 to 2.84 Å and 1 Na at 2.86 to 3.06 Å", "S3": "1 P at 2.03 Å, 1 Y at 2.83 Å and 2 Na at 2.90 and 3.15 Å", "S4": "1 P at 2.03 Å, 2 Y at 2.86 and 3.14 Å and 1 Na at 3.54 Å", "S5": "1 P at 2.04 Å, 2 Y at 2.99 and 3.04 Å and 1 Na at 3.08 Å"}, "shortest_distances_of_other_pairs_Å": {"Y–P": 3.4, "Na–P": 3.58}, "lowest_mixture_of_other_formulas": [{"formula": "YPS4", "space_group": "I4_1/acd", "share_of_atoms": 0.6, "formation_energy_eV_per_atom": -1.222, "structure_is_from": "the Materials Project"}, {"formula": "Na4P2S6", "space_group": "C2/m", "share_of_atoms": 0.3, "formation_energy_eV_per_atom": -1.012, "structure_is_from": "the Materials Project"}, {"formula": "PS", "space_group": "P2_1/c", "share_of_atoms": 0.1, "formation_energy_eV_per_atom": -0.194, "structure_is_by_analogy": true}], "energy_above_that_mixture_meV_per_atom": -33}, "notes_on_the_results": {"notes": ["Through its 8 S, Na shares edges with 2 Na, 2 Y and 2 P, and corners with 6 Y and 4 P. Through its 8 S, Y shares edges with 2 Na, 2 Y and 3 P, and corners with 6 Na and 2 P. Through its 3 S, P1 shares edges with 1 Na and 2 Y, and corners with 2 Na. Through its 3 S, P2 shares edges with 1 Na and 1 Y, and corners with 2 Na and 2 Y.", "The formation energy is relative to bcc Na, hcp Y (ferromagnetic in r²SCAN, unlike the real metal; the moments lower that metal by about 40 meV per Y atom), black P (measured enthalpies usually start from red P or else from white P, which lies higher) and orthorhombic S₈.", "The PS in the mixture lies 30 meV per atom below a measured form, which is in space group C2/c (COD 2106562).", "The relaxed crystal is itself among the listed phases, one built by analogy with a form of NaErP₂S₆.", "No moments survive from a start with parallel spins.", "The band gap is indirect, from Γ to the zone-boundary point k = (0.5, 0, 0.5). The least direct gap lies at the zone-boundary point k = (0.5, 0, 0.5). Here k is in the reciprocal axes of the conventional cell."]}, "run_times": {"relaxation_and_ground_state": ["The learned potential PET-MAD, first guess at the structure, which DFT may not use (20 atoms): 19 s on 4 vCPUs (AMD EPYC).", "r²SCAN single point, 2 runs (20 atoms): 10 s (24 k-points, spin-polarised) and 11 s (96 k-points) on 16 vCPUs (AMD EPYC).", "r²SCAN relaxation (20 atoms, 24 k-points, 7 steps): 12 s on 16 vCPUs (AMD EPYC).", "r²SCAN single point with band energies, 2 runs (20 atoms, 24 k-points): 11 s (bands at 60 k-points) and 16 s (bands at 107 k-points) on 16 vCPUs (AMD EPYC).", "Together these used 17 vCPU-minutes."]}}